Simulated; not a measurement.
{"formula": "NbCo4Ga", "space_group": "F-43m", "property": "Bader charges", "method": {"name": "r²SCAN, with Bader's analysis of the density", "program": "our DFT code", "known_error": "In our tests on over 100 crystals, our DFT code's and VASP's mean charges of an element differed by 0.01 e in the median, and by about 0.3 e at most, in perchlorates, where our DFT code's match a calculation with all the electrons."}, "notes": ["A Bader charge is not an oxidation state: in a salt it's usually smaller, and in an alloy it also counts how the atoms share the space.", "Our own script averages the atoms' charges, and gives any maximum of the density on a bond between two like atoms of a non-metal or metalloid to those atoms.", "Electrons between the atoms, as in an electride, count as an atom's unless the density has a maximum there.", "The remaining notes are on the crystal's structure and ground state.", "r²SCAN puts the magnetic metals Cr, Fe and Co too low in energy beside many of their compounds, so one that has been made can seem unstable, most of all where that element is among its competing phases.", "r²SCAN can give a metal moments that are too large, or that the real one lacks, and can choose the wrong order."], "values": {"mean_charges_e": {"Nb": 1.13, "Co": -0.3, "Ga": 0.09}, "mean_basin_volumes_Å3": {"Nb": 13.8, "Co": 11.8, "Ga": 13.8}}, "structure": {"cell": {"a": 6.693}, "sites": [["Nb", "4a", 0, 0, 0], ["Co", "16e", 0.6251, 0.6251, 0.6251], ["Ga", "4c", 0.25, 0.25, 0.25]], "relaxed_in": "r²SCAN", "starting_structure": "a calculated one from the Alexandria database"}, "ground_state": {"method": "r²SCAN", "program": "our DFT code", "energy_above_hull_meV_per_atom": 166, "magnetic_order": "ferromagnetic"}, "run_times": {"this_property": ["Our DFT code, r²SCAN single point with Bader charges (6 atoms, 12×12×12 k-mesh, spin-polarised): 93 s on 4 vCPUs (Intel Xeon)."]}}